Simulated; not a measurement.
{"formula": "La14Co3Pt6", "space_group": "P3m1", "property": "plasma frequency and Fermi velocity", "method": {"name": "r²SCAN", "program": "The DFT code and BoltzTraP2 26.3.1", "known_error": "In our tests on 28 metals, its plasma frequencies missed the measured ones by 13% in the median and were mostly too high, most of all in the magnets Fe and FeSn, at 1.7 and 2.6 times the measured."}, "notes": ["BoltzTraP2 interpolated the bands from 677 irreducible k-points. The sums over the Fermi surface are at 300 K, without spin–orbit coupling. The plasma frequency is Drude's, unscreened. All electrons are taken to have one mean free path λ, which isn't calculated. Correlations that make electrons heavier are left out.", "The remaining notes are on the crystal's structure and ground state.", "r²SCAN puts the magnetic metals Cr, Fe and Co too low in energy beside many of their compounds, so one that has been made can seem unstable, most of all where that element is among its competing phases."], "values": {"plasma_frequency_eV": 1.66, "rms_fermi_velocity_1e5_m_per_s": 1.75, "resistivity_times_mean_free_path_1e-16_ohm_m2": 33.6, "lowest_plasma_frequency_eV": 1.56, "highest_plasma_frequency_eV": 1.84, "resistivity_times_mean_free_path_along_best_axis_1e-16_ohm_m2": 27.6, "resistivity_times_mean_free_path_along_worst_axis_1e-16_ohm_m2": 37.7}, "structure": {"cell": {"a": 10.195, "c": 7.096}, "sites": [["La", "1a", 0, 0, 0], ["La", "1b", "1/3", "2/3", 0.4906], ["La", "3d", 0.124, 0.876, 0.4397], ["La", "3d", 0.2088, 0.7912, 0.9326], ["La", "3d", 0.5363, 0.4637, 0.2579], ["La", "3d", 0.7963, 0.2037, 0.7728], ["Co", "1a", 0, 0, 0.664], ["Co", "1b", "1/3", "2/3", 0.1581], ["Co", "1c", "2/3", "1/3", 0.0367], ["Pt", "3d", 0.4803, 0.5197, 0.6754], ["Pt", "3d", 0.8526, 0.1474, 0.1811]], "relaxed_in": "r²SCAN", "starting_structure": "a calculated one from the Alexandria database"}, "ground_state": {"method": "r²SCAN", "program": "dft", "energy_above_hull_meV_per_atom": 56, "magnetic_order": "none"}, "notes_on_the_results": {"notes": ["The plasma frequency is 1.56 eV in the ab plane and 1.84 along c, with a root mean square of 1.66. On their own k-mesh, these sums have 0.95 states per eV and atom at the Fermi level.", "The resistivity times λ is 37.7 × 10⁻¹⁶ Ω m² in the ab plane and 27.6 along c, with a harmonic mean of 33.6."]}, "run_times": {"this_property": ["r²SCAN single point with band energies, 10 runs (23 atoms, 72 k-points): from 40 s (bands at 24 k-points) to 5.0 min (bands at 338 k-points) on 16 vCPUs (Intel Xeon), summing to 34 min.", "BoltzTraP2, band interpolation and Boltzmann transport, 5 runs (23 atoms, 15 bands): from 2 s (24 irreducible k-points) to 6 s (677 irreducible k-points) on 4 vCPUs (AMD EPYC), summing to 15 s.", "Together these used 9.0 vCPU-hours."]}}